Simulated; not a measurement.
{"formula": "TiGe2O6", "space_group": "C2/c", "property": "point defect", "of": {"defect": "Ti vacancy"}, "method": {"name": "r²SCAN supercell at one k-point, searched from several starting structures in PBEsol, corrected for its size, and set against HSE06's band edges", "program": "VASP 6.6.1, with our DFT code for the band edges and the permittivity, and pydefect 0.10.1 for the correction"}, "notes": ["Charges from +4 to −4 were calculated, in a supercell of 72 atoms whose images lie 10.0 Å apart. There, at one mean-value k-point, away from Γ, VASP relaxed 62 defect structures with PBEsol, and then, with r²SCAN, the best at each charge that the defect held. A relaxation stops, often at its first step in the second functional, once it is predicted to gain under 4 meV more in the first or 8 meV in the second, and that gain is counted. One that runs out of steps may have up to 50 meV left. The size correction (after Kumagai and Oba) uses a static permittivity of 9.3 to 13.0 by axis.", "Only the nearest neighbours are listed, so longer bonds may be left out.", "The remaining notes are on the crystal's structure and ground state.", "In a wide-gap oxide of Ti, V, Nb, Ta, Mo or W, the gap in r²SCAN is typically 0 to 15% below the measured edge of absorption, by our tests."], "caution": "Some of these results are doubtful; see the notes after them.", "values": {"stable_charges": null, "transition_levels": null, "formation_energy_with_fermi_level_at_valence_band_top_eV": null, "formation_energy_with_fermi_level_in_mid_gap_eV": null}, "structure": {"cell": {"a": 9.969, "b": 8.89, "c": 5.554, "beta": 109.84}, "sites": [["Ti", "4e", 0, 0.1019, 0.25], ["Ge", "8f", 0.2049, 0.4139, 0.2572], ["O", "8f", 0.1075, 0.0681, 0.6251], ["O", "8f", 0.1346, 0.5232, 0.4444], ["O", "8f", 0.1418, 0.23, 0.2448]], "relaxed_in": "r²SCAN", "starting_structure": "a calculated one from the Materials Project"}, "ground_state": {"method": "r²SCAN", "program": "our DFT code", "energy_above_hull_meV_per_atom": 51, "magnetic_order": "none"}, "notes_on_the_results": {"notes": ["The band edges are HSE06's, by our DFT code, 5.1 eV apart. Aligned by the mean electrostatic potential, HSE06's valence-band top lies 0.80 eV below r²SCAN's, and its conduction-band bottom 0.53 eV above r²SCAN's, whose gap is 3.80 eV with the supercell's settings. Unless it is said below, a deep level stays put while those edges move, so its depth changes by that edge's shift.", "The defect's levels aren't settled, since at a charge of +1 a run didn't finish or didn't settle, and at a charge of +4, +2, 0, −1 and −2 the whole cell rearranged. Started from the same rearrangement, the perfect supercell gains nothing that matters in PBEsol, so the rearrangement is the defect's own, and reaches too far for this cell.", "The study goes on without counting those runs of the defect, so none of the numbers below is settled. That leaves no calculated state at a charge of +4 and +1, though one there may be stable. It may lie far lower, so any formation energy below may be far too high, and any charge beyond those that were calculated is a guess. As the Fermi level rises through the gap, the defect's charge goes from 0 to −3, then −4. (0/−3) isn't settled: at a charge of −1, a state that holds its hole may be missing. The charge of 0 may not be stable at all, since the state at a charge of −2 may lie lower. (−3/−4) lies 3.22 eV above the valence-band top and 1.91 eV below the conduction-band bottom: its hole traps itself on a single O (one with 1 Ge and 1 Ti neighbours). That comes from the closed shell's own orbital, counted from the band edge, which avoids the self-interaction that spreads such a carrier. This level moves with that edge, so HSE06's shift is no part of its depth.", "At a charge of −4, its 6 nearest O (at first 1.82 to 2.10 Å away) move about 0.3 Å outwards. At a charge of 0, one O atom nearby moves 1.0 Å away from the site, and then has 1 O at 1.51 Å and 1 Ge at 1.82 Å, while 5 other O atoms move 0.5 to 1.0 Å, and 4 atoms have between them formed 2 O–O bonds of 1.51 Å. At a charge of −3 the defect has the trapped hole. 70% of its orbital is on one O, with 18% on another O nearby. The first O's bond to Ge, of 1.75 Å, lengthens by 0.03 Å, and its bond to Ti, of 1.85 Å, lengthens by 0.34 Å. A bond forms between one Ge and one O, which close from 2.69 to 2.01 Å.", "Formation energy, not settled: 6.05 eV with the Fermi level in mid-gap (6.66 eV at the valence-band top and −3.54 eV at the conduction-band bottom), under the conditions of growth that favour the defect most, with a chemical potential, counted from the element at 0 K, of −7.78 eV for Ti, in equilibrium with O₂ gas at 1000 K and 1 bar and solid TiO₂ from the Materials Project. Under the conditions that favour it least, it costs 3.25 eV more. Where the energy is below zero, the defect would form until it had moved the Fermi level. These energies put the crystal 51 meV per atom above its competing phases of other formulas, so it is taken as level with them, which narrows the chemical potentials' range or fixes them.", "At a charge of −3 the defect can capture an electron from the conduction-band bottom, which frees 1.91 eV. Its luminescence isn't settled, since its levels aren't, so these numbers are only for information. The atoms then move, by 9.8 amu^½ Å in mass-weighted distance, and give 1.48 eV to phonons, so the emission peaks at 0.43 eV. Of that relaxation, 0.41 eV is the correction for the cell's size, mostly for the ions' polarisation beyond it. The motion and its forces are only those within the cell. By the forces that set off that motion, the phonons' mean energy is 52 meV, and so the Huang–Rhys factor is 28. That makes the band 0.65 eV wide at half its height in the cold, and 0.75 eV at 300 K. The two states' parabolas cross 0.03 eV up, which is the classical barrier to capture without light. Any error in HSE06's gap passes into these energies.", "At a charge of +4, +2, 0, −1 and −2 at least one starting structure didn't settle, or rearranged the whole cell, and is left out. At a charge of −2 or above, the vacancy's holes can bond the anions around it in many ways. So further starting structures brought those anions together, or moved one towards the empty site. The most promising new structures, if any, were also relaxed in r²SCAN, and count where it finds them clearly lower. A still lower one isn't ruled out. At a charge of +2, r²SCAN's own state would be stable. It is left out, since this method can't put a further hole's energy on the same footing as the trapped first one's, so the defect may well turn positive.", "These further numbers aren't settled. States at a charge of +4, +2, 0, −1 and −2 aren't counted, since the whole cell rearranged. If they are counted, then by r²SCAN's own states, at +4, +3, +2, 0, −1, −2, −3 and −4, without the trapped one, (+4/+2) lies 0.59 eV above the valence-band top, (+2/0) lies 1.67 eV above the valence-band top, (0/−1) lies 2.16 eV above the valence-band top, (−1/−2) lies 2.35 eV above the valence-band top, (−2/−4) lies 2.23 eV below the conduction-band bottom and the metastable (−2/−3) lies 2.02 eV below the conduction-band bottom. The formation energy in mid-gap is then 6.03 eV, under the conditions of growth that favour the defect most.", "The remaining notes are on the crystal's structure and ground state.", "The crystal's relaxation moved far from the starting structure."], "on_the_method": {"known_error": "This sort of defect wasn't checked systematically, but donors' levels deeper than 0.1 eV were 0.4 eV from measured ones on average, and anion vacancies' 0.6 eV; formation energies were 0.5 eV off for Schottky and Frenkel pairs, nearly all in halides, and a like calculation of neutral oxygen vacancies was 0.8 eV off."}}, "run_times": {"this_property": ["Our DFT code, r²SCAN single point (18 atoms, 36 k-points): 6 s on 4 vCPUs (AMD EPYC).", "Our DFT code, HSE06 single point with band energies (18 atoms, 30 k-points, bands at 3 k-points): 42 s on 16 vCPUs (AMD EPYC).", "Our DFT code, r²SCAN single point with band energies (18 atoms, 90 k-points, bands at 4 k-points): 39 s on 4 vCPUs (AMD EPYC 7R43).", "Our DFT code, r²SCAN DFPT Γ-point phonons, permittivity and Born charges with their ground state (18 atoms, 36 k-points, further k-points of its own for the field's response): 60 s on 16 vCPUs (Intel Xeon).", "pydefect, finite-size charge corrections, 62 runs: 1 to 7 s each on 4 vCPUs, summing to 2.7 min.", "Its runs, timed or not, include those on the perfect crystal, and any on an element, but not those behind its hull of competing phases."]}}